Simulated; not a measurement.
{"formula": "Mn3Pd12Bi", "space_group": "P4/mmm", "property": "magnetic moments under pressure", "method": {"name": "r²SCAN, from cells of slightly less and more volume with the shape and atoms relaxed, at 0 K", "program": "dft", "known_error": "In our tests of r²SCAN on three strongly magnetic metals, the net moment's fall with pressure was within 12% of the measured one in two of them, but three times too small in YFe₂, and in 29 crystals whose d ln m/d ln V was 1 or more, another meta-GGA found no magnetic order in half, and typically differed by a factor of two in the rest."}, "notes": ["The values leave out spin–orbit coupling.", "The remaining notes are on the crystal's structure and ground state.", "r²SCAN can give a metal moments that are too large, or that the real one lacks, and can choose the wrong order."], "caution": "The crystal's structure or ground state is in some doubt; see the notes after the results.", "values": {"log_moment_slope_with_log_volume": 0.17, "hydrostatic_bulk_modulus_GPa": 157}, "structure": {"cell": {"a": 3.965, "c": 15.721}, "sites": [["Mn", "1a", 0, 0, 0], ["Mn", "2g", 0, 0, 0.2418], ["Pd", "1c", 0.5, 0.5, 0], ["Pd", "1d", 0.5, 0.5, 0.5], ["Pd", "2h", 0.5, 0.5, 0.2433], ["Pd", "4i", 0, 0.5, 0.121], ["Pd", "4i", 0, 0.5, 0.3649], ["Bi", "1b", 0, 0, 0.5]], "relaxed_in": "r²SCAN", "starting_structure": "a calculated one from the Alexandria database"}, "ground_state": {"method": "r²SCAN", "program": "dft", "energy_above_hull_meV_per_atom": 4, "magnetic_order": "ferromagnetic", "kind_of_order_is_decided_in_this_method": false}, "notes_on_the_results": {"notes": ["With 2% less and more volume (steps of 0.02 in ln V), and the shape and atoms relaxed, in the same magnetic order, the pressure changes by +3.30 and −2.97 GPa, which is a bulk modulus of 157 GPa. Each 1% of volume changes a by 0.32% and c by 0.35%.", "The integral of the spin density's size, which is 0.99 μB per atom, changes by −0.38% when squeezed and by +0.32% when stretched, so d ln m/d ln V is 0.17. The net moment changes by −0.062 and +0.054 μB per formula unit.", "The remaining notes are on the crystal's structure and ground state.", "The magnetic order is undecided, since the lowest states are too close to rank with confidence."]}, "run_times": {"this_property": ["r²SCAN relaxation in a fixed cell, 7 runs (16 atoms, 392 k-points, spin-polarised): from 41 s (1 step) to 88 s (3 steps) on 16 vCPUs (Intel Xeon), summing to 7.1 min."]}}